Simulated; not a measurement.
{"formula": "Ca2Ti2O5Se2", "space_group": "C2/m", "property": "infrared spectrum", "method": {"name": "r²SCAN, from the harmonic vibrations at Γ and the Born charges", "program": "dft", "known_error": "In our tests of r²SCAN on 200 measured infrared and Raman lines of 41 crystals, half of the frequencies were within 1.6% and nine in ten within 7%, soft ones worst, but no intensity was compared with a measurement."}, "notes": ["By symmetry, the optical modes are 9Ag + 6Bg, seen in Raman spectra alone; and 6Au + 9Bu, seen in infrared spectra alone.", "Only a few kinds of bond are examined in naming a mode's motion, so it may also stretch others.", "The lines are at their harmonic, transverse frequencies. Stability away from Γ wasn't calculated. Intensities are areas, averaged over directions and for a mole of the formula as it's written. A relative one has the largest as 100, and is null where symmetry forbids the line. Brackets give the direction of the field that is absorbed. Only the main shares of the kinetic energy are given."], "caution": "The crystal's structure or ground state is in some doubt; see the notes after the results.", "values": {"infrared_active_lines": 15, "strongest_line_cm-1": 930, "its_intensity_km_per_mol": 3910, "total_intensity_km_per_mol": 17813, "highest_polar_longitudinal_frequency_cm-1": 1042, "lines": [{"frequency_cm-1": 47, "symmetry": "Bg", "relative_intensity": null, "raman_active": true, "kinetic_energy": "Se 61%, Ca 22%"}, {"frequency_cm-1": 48, "symmetry": "Ag", "relative_intensity": null, "raman_active": true, "kinetic_energy": "Se 53%, Ca 23%, O 16%"}, {"frequency_cm-1": 84, "symmetry": "Au (∥ b)", "relative_intensity": 17, "raman_active": false, "kinetic_energy": "Ti 49%, Se 39%"}, {"frequency_cm-1": 86, "symmetry": "Bu (⊥ b)", "relative_intensity": 20, "raman_active": false, "kinetic_energy": "Ti 50%, Se 37%"}, {"frequency_cm-1": 109, "symmetry": "Bg", "relative_intensity": null, "raman_active": true, "kinetic_energy": "Ti 44%, Se 30%, O 21%"}, {"frequency_cm-1": 118, "symmetry": "Ag", "relative_intensity": null, "raman_active": true, "kinetic_energy": "Ti 51%, Se 34%"}, {"frequency_cm-1": 129, "symmetry": "Bu (⊥ b)", "relative_intensity": 4, "raman_active": false, "kinetic_energy": "Se 59%, Ti 25%"}, {"frequency_cm-1": 145, "symmetry": "Au (∥ b)", "relative_intensity": 41, "raman_active": false, "kinetic_energy": "O 55%, Se 19%, Ca 17%", "motion": "stretches Ti–O"}, {"frequency_cm-1": 152, "symmetry": "Bu (⊥ b)", "relative_intensity": 31, "raman_active": false, "kinetic_energy": "O 47%, Se 24%, Ca 22%"}, {"frequency_cm-1": 158, "symmetry": "Bg", "relative_intensity": null, "raman_active": true, "kinetic_energy": "Ti 50%, O 33%", "motion": "stretches Ti–O"}, {"frequency_cm-1": 162, "symmetry": "Ag", "relative_intensity": null, "raman_active": true, "kinetic_energy": "Ti 40%, O 33%, Ca 16%", "motion": "stretches Ti–O"}, {"frequency_cm-1": 196, "symmetry": "Ag", "relative_intensity": null, "raman_active": true, "kinetic_energy": "Ca 71%, O 20%"}, {"frequency_cm-1": 237, "symmetry": "Au (∥ b)", "relative_intensity": 23, "raman_active": false, "kinetic_energy": "O 81%, Ti 19%"}, {"frequency_cm-1": 237, "symmetry": "Bu (⊥ b)", "relative_intensity": 22, "raman_active": false, "kinetic_energy": "O 81%, Ti 19%"}, {"frequency_cm-1": 242, "symmetry": "Bu (⊥ b)", "relative_intensity": 14, "raman_active": false, "kinetic_energy": "Ca 69%, Ti 16%"}, {"frequency_cm-1": 262, "symmetry": "Au (∥ b)", "relative_intensity": 20, "raman_active": false, "kinetic_energy": "O 57%, Ca 39%"}, {"frequency_cm-1": 269, "symmetry": "Bg", "relative_intensity": null, "raman_active": true, "kinetic_energy": "O 50%, Ca 45%"}, {"frequency_cm-1": 273, "symmetry": "Ag", "relative_intensity": null, "raman_active": true, "kinetic_energy": "Ca 50%, O 39%"}, {"frequency_cm-1": 279, "symmetry": "Bu (⊥ b)", "relative_intensity": 49, "raman_active": false, "kinetic_energy": "Ca 61%, O 35%"}, {"frequency_cm-1": 290, "symmetry": "Au (∥ b)", "relative_intensity": 31, "raman_active": false, "kinetic_energy": "O 76%, Ca 24%"}, {"frequency_cm-1": 297, "symmetry": "Bg", "relative_intensity": null, "raman_active": true, "kinetic_energy": "O 85%, Ca 15%"}, {"frequency_cm-1": 310, "symmetry": "Ag", "relative_intensity": null, "raman_active": true, "kinetic_energy": "Se 88%"}, {"frequency_cm-1": 376, "symmetry": "Ag", "relative_intensity": null, "raman_active": true, "kinetic_energy": "O 39%, Ti 36%, Ca 25%"}, {"frequency_cm-1": 428, "symmetry": "Bu (⊥ b)", "relative_intensity": 47, "raman_active": false, "kinetic_energy": "O 76%, Ti 22%"}, {"frequency_cm-1": 510, "symmetry": "Au (∥ b)", "relative_intensity": 18, "raman_active": false, "kinetic_energy": "O 100%", "motion": "stretches Ti–O"}, {"frequency_cm-1": 512, "symmetry": "Bg", "relative_intensity": null, "raman_active": true, "kinetic_energy": "O 100%", "motion": "stretches Ti–O"}, {"frequency_cm-1": 514, "symmetry": "Bu (⊥ b)", "relative_intensity": 19, "raman_active": false, "kinetic_energy": "O 100%", "motion": "stretches Ti–O"}, {"frequency_cm-1": 515, "symmetry": "Ag", "relative_intensity": null, "raman_active": true, "kinetic_energy": "O 99%", "motion": "stretches Ti–O"}, {"frequency_cm-1": 594, "symmetry": "Ag", "relative_intensity": null, "raman_active": true, "kinetic_energy": "Ti 57%, O 41%"}, {"frequency_cm-1": 930, "symmetry": "Bu (⊥ b)", "relative_intensity": 100, "raman_active": false, "kinetic_energy": "O 87%", "motion": "stretches Ti–O"}]}, "structure": {"cell": {"a": 5.333, "b": 5.327, "c": 12.468, "beta": 92.86}, "sites": [["Ca", "4i", 0.455, 0, 0.6976], ["Ti", "4i", 0.0169, 0, 0.1439], ["O", "2a", 0, 0, 0], ["O", "8j", 0.2283, 0.2518, 0.8133], ["Se", "4i", 0.0652, 0, 0.4119]], "relaxed_in": "r²SCAN", "starting_structure": "a calculated one from the Alexandria database"}, "ground_state": {"method": "r²SCAN", "program": "dft", "energy_above_hull_meV_per_atom": 102, "magnetic_order": "none"}, "notes_on_the_results": {"notes": ["The Born charges, as means over directions and each element's atoms, are 2.37 for Ca, 6.30 for Ti, −3.05 for O and −1.05 for Se. A line's dipole needn't follow from the mean Born charges, since their principal values run from −7.25 to −0.70 for O.", "The remaining notes are on the crystal's structure and ground state.", "In r²SCAN, a gap as narrow as this crystal's is often half the real one, or less."]}, "run_times": {"this_property": ["r²SCAN DFPT Γ-point phonons, permittivity and Born charges with their ground state (11 atoms, 256 k-points, further k-points of its own for the field's response): 2.5 min on 16 vCPUs (Intel Xeon)."]}}